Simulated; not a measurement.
{"formula": "HoAu3", "space_group": "Pmmn", "property": "relaxed structure and ground state", "method": {"name": "B3LYP", "program": "our DFT code", "in_general": "The crystal is relaxed with density functional theory in our DFT code, a plane-wave PAW code, using B3LYP, a hybrid functional that was fitted to molecules, with a fifth of exact exchange, with spin. DFT starts from a learned potential's guess (PET-MAD or PET-OMat) where that lies near the starting structure, and from the starting structure too where the guess goes far. A few collinear magnetic orders are tried wherever a moment survives, and the relaxation keeps the starting symmetry unless such an order lowers it. All this is at 0 K, for perfectly ordered crystals, without zero-point energy, spin–orbit coupling, a Hubbard U or long-range dispersion forces. Here r²SCAN relaxes each crystal first and searches its magnetic orders. B3LYP then relaxes it again on a coarser k-mesh, and its energy is corrected to the usual mesh by the change that r²SCAN shows between the two. In HSE06, where we tested it, that leaves an error of about 2 meV per atom in an insulator, and up to 20 in a metal. Where both functionals give a crystal no moments and a gap of over 0.15 eV, and r²SCAN shows that the coarser mesh displaces its structure, that is corrected in the same way.", "caveats": ["Holding 4f in the core can leave false steps in formation energy against La and Lu, which keep it in the valence. We haven't measured them in B3LYP. A frozen 4f shell overstates the lanthanides' contraction. In our r²SCAN tests against measured cells, insulators' volumes were typically 2% too large with Pr or Nd and 1 to 2% too small with Dy to Tm, against 0.5% too large with Y, La or Lu.", "Our PAW files hold the 4f electrons of Ho in the core, as those of a trivalent ion, so its 4f moments and levels are left out unless a method treats that shell by name."]}, "notes": ["Ho is calculated as trivalent, with its 4f electrons held in the core, so their moment and levels are left out. Its PAW file is pslibrary's, regenerated by Quantum ESPRESSO 7.5's atomic code with an added f projector that was set by agreement with VASP.", "Holding 4f in the core can leave false steps in formation energy against La and Lu, which keep it in the valence. We haven't measured them in B3LYP. A frozen 4f shell overstates the lanthanides' contraction. In our r²SCAN tests against measured cells, insulators' volumes were typically 2% too large with Pr or Nd and 1 to 2% too small with Dy to Tm, against 0.5% too large with Y, La or Lu.", "B3LYP began from r²SCAN's result, and ran on a coarser k-mesh. Its energy is corrected to the usual mesh by the change that r²SCAN shows between the two, which in a metal leaves it uncertain by 5 to 20 meV per atom."], "values": {"volume_Å3_per_atom": 20.84, "density_g_per_cm3": 15.06, "formation_energy_eV_per_atom": -0.802, "band_gap_eV": 0.0, "magnetic_order_without_4f_moments": "none"}, "structure": {"origin_choice": 2, "cell": {"a": 5.109, "b": 6.357, "c": 5.133}, "sites": [["Ho", "2a", 0.25, 0.25, 0.1558], ["Au", "2b", 0.25, 0.75, 0.1613], ["Au", "4e", 0.25, -0.0083, 0.6594]], "relaxed_in": "B3LYP", "starting_structure": "a measured one from the Crystallography Open Database", "before_relaxation": {"space_group": "Pmmn", "origin_choice": 2, "cell": {"a": 4.966, "b": 6.06, "c": 5.086}, "sites": [["Ho", "2a", 0.25, 0.25, 0.155], ["Au", "2b", 0.25, 0.75, 0.155], ["Au", "4e", 0.25, 0, 0.655]]}}, "measured": ["Measured at an unlisted temperature: a = 4.966 Å, b = 6.060 Å and c = 5.086 Å (McMasters et al., Journal of the Less Common Metals, 1971; COD 1510499). The relaxed volume is 8.9% larger. In the measured cell, the relaxed fractional coordinates put every atom within 0.06 Å of its measured place."], "notes_on_the_results": {"notes": ["Relaxed HoAu₃: space group Pmmn, 8 atoms in the primitive cell, 20.84 Å³ per atom, 15.06 g/cm³", "Neighbours: Ho has 12 Au at 3.03 to 3.18 Å [anticuboctahedron]. Au1 has 8 Au (2 at 2.98, 2 at 3.00 and 4 at 3.17 Å) and 4 Ho (2 at 3.03 and 2 at 3.18 Å) [anticuboctahedron]. Au2 has 8 Au at 2.98 to 3.28 Å and 4 Ho (1 at 3.03, 1 at 3.06 and 2 at 3.13 Å) [anticuboctahedron].", "Formation energy: −0.802 eV per atom, from hcp Ho (space group P6_3/mmc, with weak antiferromagnetic 5d moments in B3LYP) and fcc Au (space group Fm-3m).", "Magnetism: no moments. Ho's 4f moment is left out, since its 4f electrons are held in the core. No lower state with moments came from a search in r²SCAN.", "r²SCAN had relaxed the crystal to 19.49 Å³ per atom.", "Band gap (B3LYP): none, so it is a metal."]}, "run_times": {"this_calculation": ["Our DFT code, r²SCAN single point, 7 runs (8 atoms): from 7 s (72 k-points, spin-polarised) to 21 s (512 k-points) on 4 vCPUs (AMD EPYC), summing to 87 s.", "Our DFT code, r²SCAN relaxation, 2 runs (8 atoms): 7 s (240 k-points, 5 steps) and 13 s (588 k-points, 6 steps) on 16 vCPUs (AMD EPYC).", "Our DFT code, B3LYP relaxation (8 atoms, 72 k-points, 6 steps): 4.2 min on 16 vCPUs (AMD EPYC).", "Together these used 79 vCPU-minutes."]}}